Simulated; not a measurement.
{"formula": "Ba2CaAg3Sn4", "space_group": "P-4m2", "property": "Mössbauer parameters", "of": {"nucleus": "119Sn"}, "method": {"name": "r²SCAN", "program": "dft", "known_error": "In our tests its isomer shifts missed 27 measured ones by 0.12 mm/s on average, and its splittings were typically a quarter off, and too large for tin(II)."}, "notes": ["The parameters are for atoms at rest. Velocities are for the γ ray of 23.87 keV. The splitting has the sign of eQVzz, for the excited level's tabulated quadrupole moment Q of −132 mb (Stone, IAEA, INDC(NDS)-0833, 2021). A site's number counts its element's sites in the structure's order.", "The isomer shift is against CaSnO₃ or SnO₂, from the density at the nucleus by a straight line that is fitted to the measured shifts of 27 sites. How well it ranks similar crystals hasn't been tested.", "Spin–orbit coupling is left out, which can move the gradients at and beside Sn. In our tests it moved some heavy elements' by next to nothing, and Bi's in Bi₂Se₃ by over half.", "Where the asymmetry is near 1, the signs and Vzz's axis say little."], "values": {"sites": {"Sn1": {"isomer_shift_mm_per_s": 2.27, "quadrupole_splitting_mm_per_s": 1.38, "Vzz_1e21_V_per_m2": -16.6, "asymmetry": 0, "Vzz_axis": "along c"}, "Sn2": {"isomer_shift_mm_per_s": 2.28, "quadrupole_splitting_mm_per_s": 1.5, "Vzz_1e21_V_per_m2": -18.1, "asymmetry": 0, "Vzz_axis": "along c"}, "Sn3": {"isomer_shift_mm_per_s": 2.03, "quadrupole_splitting_mm_per_s": -1.47, "Vzz_1e21_V_per_m2": 15.5, "asymmetry": 0.95, "Vzz_axis": "at right angles to c"}}, "mean_isomer_shift_mm_per_s": 2.15}, "structure": {"cell": {"a": 4.783, "c": 12.647}, "sites": [["Ba", "2g", 0, 0.5, 0.2646], ["Ca", "1a", 0, 0, 0], ["Ag", "1b", 0.5, 0.5, 0], ["Ag", "2g", 0, 0.5, 0.6276], ["Sn", "1c", 0.5, 0.5, 0.5], ["Sn", "1d", 0, 0, 0.5], ["Sn", "2g", 0, 0.5, 0.847]], "relaxed_in": "r²SCAN", "starting_structure": "a calculated one from the Alexandria database"}, "ground_state": {"method": "r²SCAN", "program": "dft", "energy_above_hull_meV_per_atom": 110, "magnetic_order": "none"}, "notes_on_the_results": {"notes": ["By Löwdin's projections, Sn1's valence shell holds 1.56 s and 2.82 p electrons, of which the p orbital along the axis of Vzz holds 1.11 electrons, and the two across it 0.85 each on average; Sn2's valence shell holds 1.56 s and 2.81 p electrons, of which the p orbital along the axis of Vzz holds 1.11 electrons, and the two across it 0.85 each on average; Sn3's valence shell holds 1.48 s and 3.29 p electrons, of which the p orbital along the axis of Vzz holds 0.99 electrons, and the two across it 1.15 each on average. These counts move charge from anions to cations, so they compare only between sites with like neighbours, and to about 0.03 electron. In our tests such counts followed large changes of a gradient, but not always those of about 10%. In a few test crystals an s electron was worth about +3.6 mm/s of shift, and a p electron −0.4."]}, "run_times": {"this_property": ["r²SCAN single point with electric field gradients, 2 runs (10 atoms): 41 s (1,352 k-points) and 47 s (845 k-points) on 16 vCPUs (Intel Xeon).", "r²SCAN single point (10 atoms, 324 k-points): 1.8 min on 4 vCPUs (Intel Xeon).", "Together these used 30 vCPU-minutes."]}}